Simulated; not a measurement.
{"formula": "Ni2FeO4", "space_group": "Fd-3m", "property": "band gap", "method": {"name": "HSE06, without phonons or spin–orbit coupling", "program": "dft"}, "notes": ["HSE06 exaggerates a metal's splitting of the spins, and can make a half-metal of one that really has no such gap, or no moments.", "The calculation keeps the crystal's symmetry, so it could miss a gap that needs orbitals or charges to order, or atoms to pair.", "The remaining notes are on the crystal's structure and ground state.", "r²SCAN+U can choose the wrong magnetic order, or give one to a crystal that really has none."], "caution": "Some of these results are doubtful; see the notes after them.", "values": {"band_gap_eV": 0.0, "gap_of_one_spin_eV": 5.04, "sizes_of_the_largest_moments_within_atomic_spheres_μB": {"Fe": 3.78, "Ni": 1.41, "O": 0.17}}, "structure": {"origin_choice": 2, "cell": {"a": 8.258}, "sites": [["Ni", "16c", 0, 0, 0], ["Fe", "8b", 0.375, 0.375, 0.375], ["O", "32e", 0.242, 0.242, 0.242]], "relaxed_in": "r²SCAN+U (U = 2.4 eV on Ni and 2.5 eV on Fe)", "starting_structure": "a calculated one from the Materials Project"}, "ground_state": {"method": "r²SCAN+U", "program": "dft", "energy_above_hull_meV_per_atom": 8, "band_gap_eV": 0.0, "magnetic_order": "ferrimagnetic"}, "notes_on_the_results": {"notes": ["It is a half-metal in HSE06: the majority spin has a gap of 5.04 eV, with the Fermi level about 1.2 eV above the gap's lower edge.", "In r²SCAN+U it is a half-metal too.", "The remaining notes are on the crystal's structure and ground state.", "The Fe ions lie on a symmetry axis and, by a rough count from the net moment, may have their d level partly filled, and no run started from a Jahn–Teller distortion that alternates from ion to ion. So r²SCAN+U could have missed a gap that needs such a distortion, or an order of the orbitals or charges.", "The crystal comes out as a metal with its U, which suits insulators: a U favours moments, and an order of charges or orbitals that would open a gap can be missed."], "on_the_method": {"known_error": "In our tests HSE06 and r²SCAN disagreed on which magnets are half-metals, as on Co₂MnSi and Co₂FeSi, and we have no test of one spin's gap against measurement."}}, "run_times": {"this_property": ["HSE06 single point with band energies, 2 runs (14 atoms, 5×5×5 k-mesh, bands at 7 k-points, spin-polarised): 2.4 to 3.0 min each on 16 vCPUs (AMD EPYC).", "PBEsol+U single point, 2 runs (14 atoms, 16 k-points, spin-polarised): 5 s each on 4 vCPUs (AMD EPYC).", "PBEsol+U search for the lowest filling of the orbitals (14 atoms, 16 k-points, spin-polarised, light settings): 4 s on 4 vCPUs (AMD EPYC).", "Together these used 87 vCPU-minutes."]}}